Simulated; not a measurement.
{"formula": "Sr2CuF6", "space_group": "Cmce", "property": "infrared spectrum", "method": {"name": "r²SCAN, from the harmonic vibrations at Γ and the Born charges, with those charges from Berry phases, and with the electronic permittivity in HSE06", "program": "dft", "known_error": "In our tests of r²SCAN on 200 measured infrared and Raman lines of 41 crystals, half of the frequencies were within 1.6% and nine in ten within 7%, soft ones worst, but no intensity was compared with a measurement; none of those tests was on a magnet."}, "notes": ["In our tests HSE06's electronic permittivity was 5% below the measured one in MnO, and 7 to 25% below PBEsol+U's in four oxides.", "By symmetry, the optical modes are 5Ag + 7B1g + 6B2g + 6B3g, seen in Raman spectra alone; 8B1u + 7B2u + 6B3u, seen in infrared spectra alone; and 6Au, seen in neither.", "The lines are at their harmonic, transverse frequencies. Stability away from Γ wasn't calculated. Intensities are areas, averaged over directions and for a mole of the formula as it's written. A relative one has the largest as 100, and is null where symmetry forbids the line. Brackets give the direction of the field that is absorbed. Only the main shares of the kinetic energy are given. A line with no motion named may still stretch bonds.", "The remaining notes are on the crystal's structure and ground state.", "r²SCAN can choose the wrong magnetic order, or give one to a crystal that really has none."], "caution": "The crystal's structure or ground state is in some doubt; see the notes after the results.", "structure": {"cell": {"a": 16.4, "b": 5.72, "c": 5.717}, "sites": [["Sr", "8d", 0.3384, 0, 0], ["Cu", "4a", 0, 0, 0], ["F", "8e", 0.25, 0.2567, 0.25], ["F", "16g", 0.0805, 0.1666, 0.167]], "relaxed_in": "r²SCAN", "starting_structure": "a measured one from the Crystallography Open Database"}, "values": {"infrared_active_lines": 21, "strongest_line_cm-1": 311, "its_intensity_km_per_mol": 318, "total_intensity_km_per_mol": 1822, "highest_polar_longitudinal_frequency_cm-1": 558, "lines": [{"frequency_cm-1": 42, "symmetry": "B1g", "relative_intensity": null, "raman_active": true, "kinetic_energy": "F 91%", "motion": "turns CuF₄ groups"}, {"frequency_cm-1": 51, "symmetry": "B2g", "relative_intensity": null, "raman_active": true, "kinetic_energy": "F 92%", "motion": "turns CuF₄ groups"}, {"frequency_cm-1": 87, "symmetry": "B1u (∥ c)", "relative_intensity": 7, "raman_active": false, "kinetic_energy": "Cu 50%, F 40%", "motion": "shifts CuF₄ groups"}, {"frequency_cm-1": 90, "symmetry": "B2u (∥ b)", "relative_intensity": 9, "raman_active": false, "kinetic_energy": "Cu 51%, F 44%", "motion": "shifts CuF₄ groups"}, {"frequency_cm-1": 111, "symmetry": "Au", "relative_intensity": null, "raman_active": false, "kinetic_energy": "F 40%, Sr 36%, Cu 24%", "motion": "shifts CuF₄ groups"}, {"frequency_cm-1": 112, "symmetry": "B1g", "relative_intensity": null, "raman_active": true, "kinetic_energy": "Sr 76%, F 24%"}, {"frequency_cm-1": 113, "symmetry": "B2g", "relative_intensity": null, "raman_active": true, "kinetic_energy": "Sr 78%, F 22%"}, {"frequency_cm-1": 118, "symmetry": "B1u (∥ c)", "relative_intensity": 3, "raman_active": false, "kinetic_energy": "Cu 51%, Sr 25%, F 24%"}, {"frequency_cm-1": 119, "symmetry": "B2u (∥ b)", "relative_intensity": 2, "raman_active": false, "kinetic_energy": "Cu 56%, Sr 23%, F 21%"}, {"frequency_cm-1": 122, "symmetry": "Au", "relative_intensity": null, "raman_active": false, "kinetic_energy": "Sr 57%, F 25%, Cu 18%"}, {"frequency_cm-1": 124, "symmetry": "B3g", "relative_intensity": null, "raman_active": true, "kinetic_energy": "Sr 94%"}, {"frequency_cm-1": 149, "symmetry": "B1u (∥ c)", "relative_intensity": 2, "raman_active": false, "kinetic_energy": "Sr 82%"}, {"frequency_cm-1": 150, "symmetry": "B1g", "relative_intensity": null, "raman_active": true, "kinetic_energy": "Sr 92%"}, {"frequency_cm-1": 169, "symmetry": "B3u (∥ a)", "relative_intensity": 48, "raman_active": false, "kinetic_energy": "F 46%, Sr 39%"}, {"frequency_cm-1": 182, "symmetry": "Ag", "relative_intensity": null, "raman_active": true, "kinetic_energy": "F 53%, Sr 47%"}, {"frequency_cm-1": 183, "symmetry": "B3u (∥ a)", "relative_intensity": 3, "raman_active": false, "kinetic_energy": "F 99%"}, {"frequency_cm-1": 184, "symmetry": "B2u (∥ b)", "relative_intensity": 0, "raman_active": false, "kinetic_energy": "Sr 82%"}, {"frequency_cm-1": 188, "symmetry": "Ag", "relative_intensity": null, "raman_active": true, "kinetic_energy": "F 69%, Sr 31%"}, {"frequency_cm-1": 192, "symmetry": "B2g", "relative_intensity": null, "raman_active": true, "kinetic_energy": "Sr 98%"}, {"frequency_cm-1": 198, "symmetry": "Ag", "relative_intensity": null, "raman_active": true, "kinetic_energy": "F 96%"}, {"frequency_cm-1": 202, "symmetry": "B3u (∥ a)", "relative_intensity": 0, "raman_active": false, "kinetic_energy": "F 98%", "motion": "bends CuF₄ groups"}, {"frequency_cm-1": 208, "symmetry": "B3u (∥ a)", "relative_intensity": 4, "raman_active": false, "kinetic_energy": "F 68%, Cu 30%", "motion": "bends CuF₄ groups"}, {"frequency_cm-1": 209, "symmetry": "B1u (∥ c)", "relative_intensity": 57, "raman_active": false, "kinetic_energy": "F 83%, Sr 16%"}, {"frequency_cm-1": 226, "symmetry": "B2u (∥ b)", "relative_intensity": 76, "raman_active": false, "kinetic_energy": "F 76%, Sr 24%"}, {"frequency_cm-1": 230, "symmetry": "B1g", "relative_intensity": null, "raman_active": true, "kinetic_energy": "F 86%", "motion": "turns CuF₄ groups"}, {"frequency_cm-1": 231, "symmetry": "B3g", "relative_intensity": null, "raman_active": true, "kinetic_energy": "F 100%"}, {"frequency_cm-1": 231, "symmetry": "B2g", "relative_intensity": null, "raman_active": true, "kinetic_energy": "F 86%", "motion": "turns CuF₄ groups"}, {"frequency_cm-1": 240, "symmetry": "B1u (∥ c)", "relative_intensity": 0, "raman_active": false, "kinetic_energy": "F 77%, Cu 19%"}, {"frequency_cm-1": 243, "symmetry": "B1g", "relative_intensity": null, "raman_active": true, "kinetic_energy": "F 95%"}, {"frequency_cm-1": 245, "symmetry": "Au", "relative_intensity": null, "raman_active": false, "kinetic_energy": "F 71%, Cu 29%", "motion": "bends CuF₄ groups"}, {"frequency_cm-1": 250, "symmetry": "Ag", "relative_intensity": null, "raman_active": true, "kinetic_energy": "F 83%, Sr 17%", "motion": "bends CuF₄ groups"}, {"frequency_cm-1": 252, "symmetry": "B2u (∥ b)", "relative_intensity": 24, "raman_active": false, "kinetic_energy": "F 62%, Cu 27%", "motion": "bends CuF₄ groups"}, {"frequency_cm-1": 253, "symmetry": "B3g", "relative_intensity": null, "raman_active": true, "kinetic_energy": "F 99%", "motion": "bends CuF₄ groups"}, {"frequency_cm-1": 266, "symmetry": "Au", "relative_intensity": null, "raman_active": false, "kinetic_energy": "F 94%", "motion": "bends CuF₄ groups"}, {"frequency_cm-1": 270, "symmetry": "B3g", "relative_intensity": null, "raman_active": true, "kinetic_energy": "F 96%", "motion": "turns CuF₄ groups"}, {"frequency_cm-1": 271, "symmetry": "B1u (∥ c)", "relative_intensity": 62, "raman_active": false, "kinetic_energy": "F 80%"}, {"frequency_cm-1": 281, "symmetry": "B2u (∥ b)", "relative_intensity": 32, "raman_active": false, "kinetic_energy": "F 84%", "motion": "bends CuF₄ groups"}, {"frequency_cm-1": 283, "symmetry": "B1u (∥ c)", "relative_intensity": 11, "raman_active": false, "kinetic_energy": "F 84%", "motion": "bends CuF₄ groups"}, {"frequency_cm-1": 302, "symmetry": "B2g", "relative_intensity": null, "raman_active": true, "kinetic_energy": "F 98%"}, {"frequency_cm-1": 307, "symmetry": "B1g", "relative_intensity": null, "raman_active": true, "kinetic_energy": "F 97%"}, {"frequency_cm-1": 311, "symmetry": "B3u (∥ a)", "relative_intensity": 100, "raman_active": false, "kinetic_energy": "F 88%"}, {"frequency_cm-1": 343, "symmetry": "Au", "relative_intensity": null, "raman_active": false, "kinetic_energy": "F 99%"}, {"frequency_cm-1": 347, "symmetry": "B3g", "relative_intensity": null, "raman_active": true, "kinetic_energy": "F 99%"}, {"frequency_cm-1": 365, "symmetry": "B2g", "relative_intensity": null, "raman_active": true, "kinetic_energy": "F 100%", "motion": "stretches Cu–F antisymmetrically"}, {"frequency_cm-1": 368, "symmetry": "B1g", "relative_intensity": null, "raman_active": true, "kinetic_energy": "F 100%", "motion": "stretches Cu–F antisymmetrically"}, {"frequency_cm-1": 481, "symmetry": "Au", "relative_intensity": null, "raman_active": false, "kinetic_energy": "F 71%, Cu 29%", "motion": "stretches Cu–F antisymmetrically"}, {"frequency_cm-1": 488, "symmetry": "B2u (∥ b)", "relative_intensity": 39, "raman_active": false, "kinetic_energy": "F 69%, Cu 31%", "motion": "stretches Cu–F antisymmetrically"}, {"frequency_cm-1": 488, "symmetry": "B1u (∥ c)", "relative_intensity": 39, "raman_active": false, "kinetic_energy": "F 69%, Cu 31%", "motion": "stretches Cu–F antisymmetrically"}, {"frequency_cm-1": 494, "symmetry": "B3g", "relative_intensity": null, "raman_active": true, "kinetic_energy": "F 100%", "motion": "stretches Cu–F symmetrically"}, {"frequency_cm-1": 496, "symmetry": "Ag", "relative_intensity": null, "raman_active": true, "kinetic_energy": "F 98%", "motion": "stretches Cu–F symmetrically"}, {"frequency_cm-1": 515, "symmetry": "B3u (∥ a)", "relative_intensity": 54, "raman_active": false, "kinetic_energy": "F 68%, Cu 32%", "motion": "stretches Cu–F antisymmetrically"}]}, "ground_state": {"method": "r²SCAN", "program": "dft", "energy_above_hull_meV_per_atom": 2, "magnetic_order": "ferromagnetic", "kind_of_order_is_decided_in_this_method": false}, "notes_on_the_results": {"notes": ["The Born charges, as means over directions and each element's atoms, are 2.47 for Sr, 1.85 for Cu and −1.13 for F.", "The remaining notes are on the crystal's structure and ground state.", "Learned potentials relaxed some other structures of this formula and put them higher, and DFT didn't calculate them, so one may still be lower.", "The magnetic order is undecided, since the lowest states are too close to rank with confidence.", "Without a U, the gap in r²SCAN of a compound with moments on an open d shell can be several times too narrow."]}, "run_times": {"this_property": ["r²SCAN finite-difference Γ-point phonons with their ground state (18 atoms, 75 k-points, spin-polarised): 7.7 min on 16 vCPUs (AMD EPYC).", "r²SCAN single point with Berry-phase polarisation, 15 runs (18 atoms, 5×5×5 k-mesh, spin-polarised): 43 s to 1.9 min each on 16 vCPUs (AMD EPYC), summing to 22 min.", "HSE06 single point (18 atoms, 3×3×3 k-mesh, spin-polarised): 26 s on 16 vCPUs (AMD EPYC).", "HSE06 DFPT permittivity and Born charges with their ground state (18 atoms, 3×3×3 k-mesh, spin-polarised): 7.3 min on 32 vCPUs (AMD EPYC).", "Together these used 12 vCPU-hours."]}}